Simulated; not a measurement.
{"formula": "Mg(VO)2(PO4)2", "space_group": "C2/m", "property": "band gap", "method": {"name": "HSE06, without phonons or spin–orbit coupling", "program": "dft", "known_error": "In our tests on seven magnetic oxides of Ti or V, HSE06's gap was 0.9 to 2.2 eV wider than the measured one."}, "notes": ["Whether the gap is direct is judged in the zone of the magnetic cell, which is twice as large as the crystal's primitive cell and folds its bands.", "Excitations within a partly filled d shell can absorb light far below this gap.", "The remaining notes are on the crystal's structure and ground state.", "r²SCAN+U can choose the wrong magnetic order, or give one to a crystal that really has none.", "A U can give moments to a compound with one d electron that really has none, as it does the metal SrVO₃, and VO₂, whose ions really pair."], "values": {"band_gap_eV": 3.73, "gap_type": "indirect", "least_direct_gap_eV": 3.78, "sizes_of_the_largest_moments_within_atomic_spheres_μB": {"V": 0.71}}, "structure": {"cell": {"a": 8.989, "b": 8.792, "c": 4.648, "beta": 94.94}, "sites": [["Mg", "2a", 0, 0, 0], ["V", "4i", 0.2472, 0, 0.5855], ["P", "4h", 0, 0.2523, 0.5], ["O", "4i", 0.2053, 0, 0.2416], ["O", "8j", 0.0926, 0.147, 0.7179], ["O", "8j", 0.1038, 0.3459, 0.3293]], "relaxed_in": "r²SCAN+U (U = 1 eV on V)", "starting_structure": "a calculated one from the Materials Project"}, "ground_state": {"method": "r²SCAN+U", "program": "dft", "energy_above_hull_meV_per_atom": 33, "band_gap_eV": 2.04, "magnetic_order": "antiferromagnetic"}, "notes_on_the_results": {"notes": ["The remaining notes are on the crystal's structure and ground state.", "The crystal lies 33 meV per atom above another structure of this formula, one built by analogy with a form of NiV₂P₂O₁₀, in space group P2_1/c."]}, "run_times": {"this_property": ["HSE06 single point with band energies (30 atoms, 20 k-points, bands at 9 k-points, spin-polarised): 43 s on 16 vCPUs (AMD EPYC)."]}}